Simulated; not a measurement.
{"step": "NbCp2* → Nb(cyclo[CCHCHCHCH])(Cp)* + H*", "abbreviations": {"Cp": "cyclopentadienyl, C5H5"}, "face": "NbSi₂(10-12)", "about": "Part of a network of reactions for the thermal atomic layer deposition of NbSi2 on itself. The slab was cut from the crystal at rev-vdW-DF2's lattice (a = 4.810, c = 6.607 Å), and is 7.6 Å thick, with its lowest 52% of atoms held and Si outermost. In rev-vdW-DF2 it had the lowest surface energy, by only 1 to 3%, of 24 endings of 6 low-index faces that aren't polar, each in its smallest cell, at chemical potentials midway between those of the film's equilibria with its two neighbouring solids. In rev-vdW-DF2's tests of this slab with Cl, CO and an adatom, a finer k-mesh than the energies' moved an energy of adsorption by up to 0.006 eV (0.5%), a wider cell (where the site was the same) by 0.01 eV (1.0%), and more held layers by 0.03 eV (2.5%), where the percentages are of those energies' mean size.", "method": "Plane-wave PAW DFT in our DFT code. rev-vdW-DF2 made the structures and vibrations, from starts that learned potentials proposed, and r²SCAN+rVV10, optB88-vdW and RPBE are single points on those structures. optB88-vdW is close kin to rev-vdW-DF2, so their agreement shows little, and RPBE has no dispersion, so it binds large fragments too weakly. A star marks what is adsorbed. Each fragment is alone in its cell on a clean face, where a film that grows is crowded and rough. Energies are electronic, with no zero-point energy unless they say so. The slab is Nb36Si80, with its lowest 60 atoms held, in a cell of 2.05 nm² by 25 Å, with a dipole correction. Its k-mesh is 2×2 shifted for structures and 2×2 shifted for energies, which are extrapolated from a Gaussian smearing of 0.2 eV. Each energy had a search for lower electronic states. rev-vdW-DF2's also tested for a magnet, and the other methods have spin only where it found one. Wavenumbers are with the slab held still, so by the reduced mass the stretch of a bond to one of its atoms is too low, by up to about half where that atom is much the lighter. Reactants and products are each at their lowest found, and apart, from runs that aren't among those timed here. Atoms count as bonded within 1.22 times the sum of their covalent radii plus 0.1 Å, and hollows of different stacking aren't told apart.", "search": "The learned potential PET-MAD began 18 scans and 40 guesses with the bonds half made, and refined the lowest, which it also tried at 24 other places. Another learned potential climbed from 32 copies of the lowest tops. DFT tried 4 of the lowest paths, and a lower one may exist. Moves between sites and conformers are taken to be faster than the step. One calculator jumped between all these structures, which is the likely cause of any warning on its trajectory's energy.", "known_errors": ["Against 15 barriers of small molecules on Ru, Rh, Ir and NiAl, derived from measurements (three are those of functionals that match molecular beams, one of them RPBE), the mean absolute error was 0.41 eV (46% of the mean size) in rev-vdW-DF2, 0.50 (55%) in r²SCAN+rVV10, 0.35 (39%) in optB88-vdW and 0.16 (18%) in RPBE. On average rev-vdW-DF2 put the 7 from the gas 0.56 eV (77%) too low, the 5 splittings on the surface 0.29 eV (31%) too low and the 3 recombinations 0.28 eV (22%) too high. In rev-vdW-DF2, 29 differences between them of over 0.2 eV (0.87 on average) were 58% off, and 86% had the right sign. So rev-vdW-DF2 missed our pass mark (0.2 eV and 25%, with differences under 50% off and 85% right in sign). RPBE met it. Trends between faces are barely tested. No measured case had a halogen, a precursor or a large ligand, or was on Mo or a silicide.", "In all 26 whole reactions that were checked against tabulated enthalpies (of metal halides, carbonyls and RuO₄), all four methods put the way from the gaseous precursor to the film too far uphill, by a mean 1.6 to 1.9 eV a molecule (47% to 57% of the mean size). Their spread doesn't show this error, and how it's shared among the steps is unknown.", "A random 162 steps were searched again on PET-MAD alone, about three times as hard and from another seed. In rev-vdW-DF2 its top was over 0.1 eV lower (about 14% of a typical barrier) in 24, and that much higher in 11. Only 10 of the lower ones were converged saddles that lead to the products, and those were at most 0.5 eV lower.", "As a test of the program alone, VASP made r²SCAN+rVV10 single points on the same structures for 1099 steps of smaller fragments without spin. Its barriers differed from our DFT code's by a mean 0.004 eV (0.6% of their mean size), and by at most 0.03."], "outcome": "The top is a saddle that was converged on DFT's forces, with a negative curvature along its mode. DFT relaxations from its two sides gave the structures before and after it. Those could stop at 0.05 eV/Å, so either may be a shelf and no true minimum.", "top_above_the_reactants_eV": {"rev-vdW-DF2": 0.27, "r²SCAN+rVV10": 0.42, "optB88-vdW": 0.22, "RPBE": 0.14, "range": "0.28 eV, 107% of their mean size (0.20 eV without RPBE)"}, "reaction_energy_eV": {"rev-vdW-DF2": -1.0, "r²SCAN+rVV10": -1.02, "optB88-vdW": -0.98, "RPBE": -1.0, "range": "0.04 eV, 4% of their mean size (0.04 eV without RPBE)", "signs": "agree"}, "rates": {"about": "By transition-state theory, at kT/h over the highest in free energy of the top and the two sides, with no tunnelling, diffusion or count of equivalent paths. Where two fragments meet, a constant is per site, and is to be multiplied by both coverages. The adsorbate's atoms vibrate harmonically on a rigid slab, with imaginary modes and those under 50 cm⁻¹ raised to that, which understates the entropy of what is loosely bound.", "°C": [200, 300, 400], "forward": {"rev-vdW-DF2_zero_point_change_to_the_top_eV": -0.12, "rev-vdW-DF2_prefactor_over_the_top_at_300_°C_per_s": "1.8e+13", "log10_rate_constant_per_s": {"rev-vdW-DF2": [11.6, 11.9, 12.2], "r²SCAN+rVV10": [10.0, 10.6, 11.1], "optB88-vdW": [12.1, 12.4, 12.6], "RPBE": [12.9, 13.0, 13.1], "range": [2.9, 2.4, 2.0], "range_without_RPBE": [2.1, 1.8, 1.5]}}, "backward": {"rev-vdW-DF2_zero_point_change_to_the_top_eV": -0.03, "rev-vdW-DF2_prefactor_over_the_top_at_300_°C_per_s": "1.3e+13", "log10_rate_constant_per_s": {"rev-vdW-DF2": [-0.1, 2.2, 3.9], "r²SCAN+rVV10": [-1.9, 0.8, 2.6], "optB88-vdW": [0.7, 2.9, 4.4], "RPBE": [1.3, 3.4, 4.9], "range": [3.2, 2.6, 2.3], "range_without_RPBE": [2.6, 2.1, 1.8]}}}, "in_rev-vdW-DF2": {"apart": {"NbCp2*": "Nb to 2 Nb and 4 Si; C to 1 Si; C to 1 Nb and 1 Si; C to 1 Nb", "Nb(cyclo[CCHCHCHCH])(Cp)*": "Nb to 2 Nb and 4 Si; C to 1 Nb and 1 Si; C to 1 Si; C to 1 Nb", "H*": "H to 1 Nb and 1 Si"}, "along_the_path": {"before": {"eV_against_the_top_on_the_structures_mesh": -0.27, "parting_C14–H15_Å": 1.17, "bonded": "Nb to 2 Nb and 4 Si; C to 1 Nb; H to 1 Nb"}, "top": {"eV_against_the_top_on_the_structures_mesh": 0.0, "parting_C14–H15_Å": 1.61, "bonded": "Nb to 2 Nb and 4 Si; C to 1 Nb; H to 1 Nb and 1 Si"}, "after": {"eV_against_the_top_on_the_structures_mesh": -0.18, "parting_C14–H15_Å": 2.64, "bonded": "Nb to 2 Nb and 4 Si; C to 1 Nb; H to 1 Nb and 2 Si"}}, "at_the_top": {"bonds_to_the_slab_Å": {"Nb1–Si(s)": [2.57, 2.61, 2.71, 2.98], "Nb1–Nb(s)": [2.98, 3.63], "C14–Nb(s)": [2.36], "H15–Si(s)": [1.78], "H15–Nb(s)": [1.88]}, "own_bonds_Å": {"Nb1–C2": 2.42, "Nb1–C4": 2.42, "C2–C4": 1.42, "Nb1–C6": 2.43, "C4–C6": 1.42, "Nb1–C8": 2.46, "C6–C8": 1.42, "Nb1–C10": 2.46, "C2–C10": 1.43, "C8–C10": 1.42, "Nb1–C14": 2.26, "C12–C14": 1.48, "C14–C16": 1.46, "C16–C18": 1.39, "C12–C20": 1.38, "C18–C20": 1.43}, "bader_charge_e": -0.03, "bader_charges_e": {"Nb1": 1.27, "C2": -0.15, "C4": -0.12, "C6": -0.14, "C8": -0.15, "C10": -0.15, "C12": -0.07, "C14": -0.52, "C16": -0.07, "C18": -0.05, "C20": -0.06}, "work_function_eV": {"clean": 4.98, "with_it": 4.51}, "d_band_centre_of_the_bonded_atoms_when_clean_eV": 0.64, "largest_move_of_a_slab_atom_Å": 0.62, "wavenumbers_cm-1": "484i 54 60 66 79 120 153 160 173 181 231 258 303 322 338 348 555 591 597 628 658 723 736 791 799 807 817 822 827 831 864 880 891 914 982 998 1006 1028 1050 1051 1054 1107 1115 1123 1245 1265 1333 1351 1357 1379 1390 1416 1417 1473 3092 3098 3113 3126 3131 3136 3144 3148 3157", "structure_Å": "Nb1 0.00 0.00 1.19; C2 0.97 -1.12 3.11; H3 2.05 -1.21 3.20; C4 0.16 -0.06 3.61; H5 0.52 0.82 4.13; C6 -1.19 -0.34 3.28; H7 -2.05 0.28 3.52; C8 -1.23 -1.60 2.61; H9 -2.13 -2.11 2.29; C10 0.11 -2.08 2.50; H11 0.41 -3.02 2.05; C12 1.72 2.40 2.52; H13 2.71 2.03 2.25; C14 0.49 2.14 1.73; H15 1.17 3.28 0.82; C16 -0.54 2.88 2.44; H17 -1.59 2.94 2.13; C18 0.01 3.50 3.55; H19 -0.53 4.12 4.26; C20 1.41 3.20 3.60; H21 2.11 3.57 4.35; Si(s) -0.33 -0.29 -1.48; Nb(s) 0.46 2.31 -0.63; Nb(s) -2.78 -1.31 -0.73; Si(s) 1.46 -1.89 -0.59; Si(s) 2.27 0.40 -0.03; Si(s) -2.02 1.09 0.03; Si(s) 1.35 4.86 0.01"}}, "notes": ["Whatever has over nine atoms other than H is in a wider cell than the rest. Each energy is taken against its own cell's clean slab."], "doubts": ["Some of these results are doubtful; see the notes after them."], "notes_on_the_results": {"doubts": ["NbCp2* has a ring that lies on the slab, and holds its Nb by only one carbon, so it's well on the way to splitting.", "Nb(cyclo[CCHCHCHCH])(Cp)* has a ring that lies on the slab, and holds its Nb by only one carbon, so it's well on the way to splitting."]}, "run_times": ["a search for a fragment's poses with the learned potential PET-MAD (137 atoms): 1,176 s on 16 vCPUs (AMD EPYC).", "a search for a step's saddles with the learned potential PET-MAD (137 atoms): 1,851 s on 16 vCPUs (Intel Xeon).", "rev-vdW-DF2 search for a saddle and its ends in our DFT code, with the learned potential PET-MAD choosing the steps, 2 runs (137 atoms): 1,585 to 1,859 s each on 16 vCPUs (Intel Xeon).", "rev-vdW-DF2 relaxation of a slab in our DFT code (116 atoms): 73 s on 16 vCPUs (AMD EPYC).", "rev-vdW-DF2 single point on a slab in our DFT code, with a search for lower electronic states, 3 runs (116 to 137 atoms): 48 to 762 s each on 16 vCPUs (AMD EPYC, Intel Xeon).", "r²SCAN+rVV10 single point on a slab in our DFT code, with a search for lower electronic states, 2 runs (116 to 137 atoms): 156 to 342 s each on 16 vCPUs (AMD EPYC, Intel Xeon).", "optB88-vdW single point on a slab in our DFT code, with a search for lower electronic states, 2 runs (116 to 137 atoms): 51 to 54 s each on 16 vCPUs (AMD EPYC).", "RPBE single point on a slab in our DFT code, with a search for lower electronic states, 2 runs (116 to 137 atoms): 42 to 45 s each on 16 vCPUs (AMD EPYC, Intel Xeon).", "searches for saddles and their ends with a learned potential, and not DFT (137 atoms): 23 s on one shared H100.", "rev-vdW-DF2 force constants of an adsorbate by finite differences in our DFT code, 4 runs (137 atoms): 707 to 1,453 s each on 16 vCPUs (AMD EPYC, Intel Xeon)."]}